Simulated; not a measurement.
{"material": "amorphous Ge₀.₉Hf₀.₁O₁.₂₂N₀.₅₂ on 4H-SiC", "family": "amorphous insulators on GaN and silicon carbide", "design": {"channel": "4H-SiC", "host": "Ge", "guest": "Hf", "share": 0.1, "nitrogen": 0.3}, "what": "one periodic stack of amorphous Ge₀.₉Hf₀.₁O₁.₂₂N₀.₅₂ and 4H-SiC(0001), with two interfaces", "formula": "Hf4C120Ge36H24N24O56Si120", "method": "Quenched from the melt with the learned potential PET-MAD, and partly relaxed in r²SCAN with the channel's inner planes held. The barriers use this stack's line-up, HSE06 edges for the channel, and dielectric-dependent PBE0 edges for the vibrating glass. The channel is two mirrored halves, whose backs are capped with hydrogen and face each other across a gap.", "check_against_measurements": {"summary": "Barriers for holes were compared with 18 photoemission values from three groups, mostly of simple oxides on GaN. A change of insulator within one group's values was 0.63 eV off, against 1.03 eV for predicting no change, but among the metal oxides alone it was hardly better than predicting no change. Barriers for electrons failed the same check (1.6 eV off, no better than no change), and oxynitrides, the interface's own dipole and the other properties are unchecked.", "properties": {"barrier for holes": {"bar": "missed, with an error in a change of 0.63 eV, where 0.5 was allowed and predicting no change gives 1.03", "least_change_taken_as_resolved": "0.65 eV"}}, "failed": {"barrier for electrons": "an error in a change of 1.63 eV, against a bar of 0.50 and 1.60 for predicting no change"}}, "caveats": ["By our own rule, a cell is partly crystallised if its cations' strongest Bragg peak is over half a perfect crystal's. Glassy ones have 0.15 to 0.4 of it, and some lie between.", "The hybrid's gaps of these glasses can miss those of real films by about 2 eV either way. Silica's is 9.9 eV against a measured 8.9 (Afanas'ev and Stesmans, 2000), and MgO's barriers on GaN are 2.3 eV for holes and 0.1 for electrons, against a measured 1.2 and 2.8 (Supardan and colleagues, 2019)."], "caution": "Some of these results are doubtful; see the notes after them.", "quench_ps": 14.7, "partly_crystallised": false, "strongest_bragg_peak_of_the_cations": 0.227, "barriers_ev": {"electrons": 0.482, "holes": 1.025}, "r2scan_gap_at_one_k_point_ev": 2.085, "largest_force_left_ev_angstrom": 0.125, "structure_from_learned_potential": {"lattice_angstrom": [[9.228, 5.328, 0.0], [-9.228, 5.328, 0.0], [0.0, 0.0, 46.605]], "sites_fractional": [["Si", 0.9921, 0.4987, 0.5887], ["Si", 0.1622, 0.8313, 0.591], ["Si", 0.005, 0.0104, 0.5866], ["Si", 0.1729, 0.3502, 0.5883], ["Si", 0.3348, 0.6706, 0.59], ["Si", 0.3347, 0.1767, 0.5875], ["Si", 0.5042, 0.5092, 0.587], ["Si", 0.6701, 0.8411, 0.5848], ["Si", 0.5147, 0.0076, 0.5916], ["Si", 0.663, 0.3367, 0.589], ["Si", 0.8378, 0.6745, 0.5857], ["Si", 0.8391, 0.173, 0.5861], ["C", 0.1652, 0.6673, 0.5764], ["C", 0.3373, 0.0036, 0.5793], ["C", 0.1703, 0.1782, 0.5741], ["C", 0.338, 0.5092, 0.5743], ["C", 0.4992, 0.838, 0.5752], ["C", 0.5008, 0.339, 0.5744], ["C", 0.6697, 0.6725, 0.5728], ["C", 0.8373, 0.006, 0.5729], ["C", 0.6697, 0.1727, 0.5748], ["C", 0.8303, 0.5021, 0.5743], ["C", 0.0061, 0.8419, 0.5742], ["C", 0.0039, 0.3405, 0.5741], ["Si", 0.1663, 0.6666, 0.535], ["Si", 0.3342, 0.0, 0.5356], ["Si", 0.1674, 0.1692, 0.5338], ["Si", 0.3338, 0.5016, 0.534], ["Si", 0.4989, 0.8342, 0.5344], ["Si", 0.5003, 0.3343, 0.5339], ["Si", 0.6669, 0.6672, 0.5331], ["Si", 0.8341, 0.0009, 0.5331], ["Si", 0.6666, 0.1674, 0.5343], ["Si", 0.8325, 0.4996, 0.534], ["Si", 0.0016, 0.8348, 0.5339], ["Si", 0.001, 0.3349, 0.5339], ["C", 0.1667, 0.5, 0.5206], ["C", 0.3333, 0.8333, 0.5206], ["C", 0.1667, 1.0, 0.5206], ["C", 0.3333, 0.3333, 0.5206], ["C", 0.5, 0.6667, 0.5206], ["C", 0.5, 0.1667, 0.5206], ["C", 0.6667, 0.5, 0.5206], ["C", 0.8333, 0.8333, 0.5206], ["C", 0.6667, 1.0, 0.5206], ["C", 0.8333, 0.3333, 0.5206], ["C", 0.0, 0.6667, 0.5206], ["C", 0.0, 0.1667, 0.5206], ["Si", 0.1667, 0.5, 0.48], ["Si", 0.3333, 0.8333, 0.48], ["Si", 0.1667, 1.0, 0.48], ["Si", 0.3333, 0.3333, 0.48], ["Si", 0.5, 0.6667, 0.48], ["Si", 0.5, 0.1667, 0.48], ["Si", 0.6667, 0.5, 0.48], ["Si", 0.8333, 0.8333, 0.48], ["Si", 0.6667, 1.0, 0.48], ["Si", 0.8333, 0.3333, 0.48], ["Si", 0.0, 0.6667, 0.48], ["Si", 0.0, 0.1667, 0.48], ["C", 0.1667, 0.6667, 0.4664], ["C", 0.3333, 0.0, 0.4664], ["C", 0.1667, 0.1667, 0.4664], ["C", 0.3333, 0.5, 0.4664], ["C", 0.5, 0.8333, 0.4664], ["C", 0.5, 0.3333, 0.4664], ["C", 0.6667, 0.6667, 0.4664], ["C", 0.8333, 0.0, 0.4664], ["C", 0.6667, 0.1667, 0.4664], ["C", 0.8333, 0.5, 0.4664], ["C", 0.0, 0.8333, 0.4664], ["C", 0.0, 0.3333, 0.4664], ["Si", 0.1667, 0.6667, 0.4259], ["Si", 0.3333, 0.0, 0.4259], ["Si", 0.1667, 0.1667, 0.4259], ["Si", 0.3333, 0.5, 0.4259], ["Si", 0.5, 0.8333, 0.4259], ["Si", 0.5, 0.3333, 0.4259], ["Si", 0.6667, 0.6667, 0.4259], ["Si", 0.8333, 0.0, 0.4259], ["Si", 0.6667, 0.1667, 0.4259], ["Si", 0.8333, 0.5, 0.4259], ["Si", 0.0, 0.8333, 0.4259], ["Si", 0.0, 0.3333, 0.4259], ["C", 1.0, 0.5, 0.4125], ["C", 0.1667, 0.8333, 0.4125], ["C", 0.0, 0.0, 0.4125], ["C", 0.1667, 0.3333, 0.4125], ["C", 0.3333, 0.6667, 0.4125], ["C", 0.3333, 0.1667, 0.4125], ["C", 0.5, 0.5, 0.4125], ["C", 0.6667, 0.8333, 0.4125], ["C", 0.5, 1.0, 0.4125], ["C", 0.6667, 0.3333, 0.4125], ["C", 0.8333, 0.6667, 0.4125], ["C", 0.8333, 0.1667, 0.4125], ["Si", 1.0, 0.5, 0.3719], ["Si", 0.1667, 0.8333, 0.3719], ["Si", 0.0, 0.0, 0.3719], ["Si", 0.1667, 0.3333, 0.3719], ["Si", 0.3333, 0.6667, 0.3719], ["Si", 0.3333, 0.1667, 0.3719], ["Si", 0.5, 0.5, 0.3719], ["Si", 0.6667, 0.8333, 0.3719], ["Si", 0.5, 1.0, 0.3719], ["Si", 0.6667, 0.3333, 0.3719], ["Si", 0.8333, 0.6667, 0.3719], ["Si", 0.8333, 0.1667, 0.3719], ["C", 0.1667, 0.6667, 0.3584], ["C", 0.3333, 0.0, 0.3584], ["C", 0.1667, 0.1667, 0.3584], ["C", 0.3333, 0.5, 0.3584], ["C", 0.5, 0.8333, 0.3584], ["C", 0.5, 0.3333, 0.3584], ["C", 0.6667, 0.6667, 0.3584], ["C", 0.8333, 0.0, 0.3584], ["C", 0.6667, 0.1667, 0.3584], ["C", 0.8333, 0.5, 0.3584], ["C", 0.0, 0.8333, 0.3584], ["C", 0.0, 0.3333, 0.3584], ["H", 0.1667, 0.6667, 0.3354], ["H", 0.3333, 0.0, 0.3354], ["H", 0.1667, 0.1667, 0.3354], ["H", 0.3333, 0.5, 0.3354], ["H", 0.5, 0.8333, 0.3354], ["H", 0.5, 0.3333, 0.3354], ["H", 0.6667, 0.6667, 0.3354], ["H", 0.8333, 0.0, 0.3354], ["H", 0.6667, 0.1667, 0.3354], ["H", 0.8333, 0.5, 0.3354], ["H", 0.0, 0.8333, 0.3354], ["H", 0.0, 0.3333, 0.3354], ["Si", 0.0029, 0.5018, 0.9996], ["Si", 0.164, 0.8412, 0.9972], ["Si", 0.9916, 0.9956, 0.9988], ["Si", 0.1689, 0.3337, 0.999], ["Si", 0.3301, 0.6666, 0.0015], ["Si", 0.3367, 0.1679, 0.0014], ["Si", 0.4962, 0.496, 0.0004], ["Si", 0.6622, 0.8272, 0.0001], ["Si", 0.5037, 0.999, 0.0006], ["Si", 0.6643, 0.3325, 0.0022], ["Si", 0.8303, 0.661, 0.0003], ["Si", 0.8334, 0.1724, 0.9987], ["C", 0.1658, 0.6731, 0.0124], ["C", 0.334, 0.9991, 0.0126], ["C", 0.1641, 0.1637, 0.0121], ["C", 0.3313, 0.4994, 0.014], ["C", 0.4987, 0.8313, 0.0141], ["C", 0.4983, 0.3335, 0.0149], ["C", 0.6645, 0.6626, 0.0137], ["C", 0.8286, 0.0006, 0.0121], ["C", 0.6665, 0.1667, 0.014], ["C", 0.8343, 0.498, 0.0139], ["C", 0.9962, 0.8319, 0.0129], ["C", 0.0028, 0.3344, 0.0128], ["Si", 0.1663, 0.6684, 0.0536], ["Si", 0.3329, 0.9991, 0.0537], ["Si", 0.1657, 0.1661, 0.0535], ["Si", 0.3328, 0.4997, 0.0542], ["Si", 0.4999, 0.833, 0.0543], ["Si", 0.4996, 0.3337, 0.0548], ["Si", 0.6663, 0.6659, 0.054], ["Si", 0.8325, 0.0002, 0.0534], ["Si", 0.6669, 0.1665, 0.0542], ["Si", 0.8339, 0.4999, 0.0542], ["Si", 0.9995, 0.833, 0.0536], ["Si", 0.0006, 0.3335, 0.0536], ["C", 0.1667, 0.5, 0.0674], ["C", 0.3333, 0.8333, 0.0674], ["C", 0.1667, 1.0, 0.0674], ["C", 0.3333, 0.3333, 0.0674], ["C", 0.5, 0.6667, 0.0674], ["C", 0.5, 0.1667, 0.0674], ["C", 0.6667, 0.5, 0.0674], ["C", 0.8333, 0.8333, 0.0674], ["C", 0.6667, 1.0, 0.0674], ["C", 0.8333, 0.3333, 0.0674], ["C", 0.0, 0.6667, 0.0674], ["C", 0.0, 0.1667, 0.0674], ["Si", 0.1667, 0.5, 0.1081], ["Si", 0.3333, 0.8333, 0.1081], ["Si", 0.1667, 1.0, 0.1081], ["Si", 0.3333, 0.3333, 0.1081], ["Si", 0.5, 0.6667, 0.1081], ["Si", 0.5, 0.1667, 0.1081], ["Si", 0.6667, 0.5, 0.1081], ["Si", 0.8333, 0.8333, 0.1081], ["Si", 0.6667, 1.0, 0.1081], ["Si", 0.8333, 0.3333, 0.1081], ["Si", 0.0, 0.6667, 0.1081], ["Si", 0.0, 0.1667, 0.1081], ["C", 0.1667, 0.6667, 0.1216], ["C", 0.3333, 0.0, 0.1216], ["C", 0.1667, 0.1667, 0.1216], ["C", 0.3333, 0.5, 0.1216], ["C", 0.5, 0.8333, 0.1216], ["C", 0.5, 0.3333, 0.1216], ["C", 0.6667, 0.6667, 0.1216], ["C", 0.8333, 0.0, 0.1216], ["C", 0.6667, 0.1667, 0.1216], ["C", 0.8333, 0.5, 0.1216], ["C", 0.0, 0.8333, 0.1216], ["C", 0.0, 0.3333, 0.1216], ["Si", 0.1667, 0.6667, 0.1621], ["Si", 0.3333, 0.0, 0.1621], ["Si", 0.1667, 0.1667, 0.1621], ["Si", 0.3333, 0.5, 0.1621], ["Si", 0.5, 0.8333, 0.1621], ["Si", 0.5, 0.3333, 0.1621], ["Si", 0.6667, 0.6667, 0.1621], ["Si", 0.8333, 0.0, 0.1621], ["Si", 0.6667, 0.1667, 0.1621], ["Si", 0.8333, 0.5, 0.1621], ["Si", 0.0, 0.8333, 0.1621], ["Si", 0.0, 0.3333, 0.1621], ["C", 1.0, 0.5, 0.1755], ["C", 0.1667, 0.8333, 0.1755], ["C", 0.0, 0.0, 0.1755], ["C", 0.1667, 0.3333, 0.1755], ["C", 0.3333, 0.6667, 0.1755], ["C", 0.3333, 0.1667, 0.1755], ["C", 0.5, 0.5, 0.1755], ["C", 0.6667, 0.8333, 0.1755], ["C", 0.5, 1.0, 0.1755], ["C", 0.6667, 0.3333, 0.1755], ["C", 0.8333, 0.6667, 0.1755], ["C", 0.8333, 0.1667, 0.1755], ["Si", 1.0, 0.5, 0.2161], ["Si", 0.1667, 0.8333, 0.2161], ["Si", 0.0, 0.0, 0.2161], ["Si", 0.1667, 0.3333, 0.2161], ["Si", 0.3333, 0.6667, 0.2161], ["Si", 0.3333, 0.1667, 0.2161], ["Si", 0.5, 0.5, 0.2161], ["Si", 0.6667, 0.8333, 0.2161], ["Si", 0.5, 1.0, 0.2161], ["Si", 0.6667, 0.3333, 0.2161], ["Si", 0.8333, 0.6667, 0.2161], ["Si", 0.8333, 0.1667, 0.2161], ["C", 0.1667, 0.6667, 0.2296], ["C", 0.3333, 0.0, 0.2296], ["C", 0.1667, 0.1667, 0.2296], ["C", 0.3333, 0.5, 0.2296], ["C", 0.5, 0.8333, 0.2296], ["C", 0.5, 0.3333, 0.2296], ["C", 0.6667, 0.6667, 0.2296], ["C", 0.8333, 0.0, 0.2296], ["C", 0.6667, 0.1667, 0.2296], ["C", 0.8333, 0.5, 0.2296], ["C", 0.0, 0.8333, 0.2296], ["C", 0.0, 0.3333, 0.2296], ["H", 0.1667, 0.6667, 0.2526], ["H", 0.3333, 0.0, 0.2526], ["H", 0.1667, 0.1667, 0.2526], ["H", 0.3333, 0.5, 0.2526], ["H", 0.5, 0.8333, 0.2526], ["H", 0.5, 0.3333, 0.2526], ["H", 0.6667, 0.6667, 0.2526], ["H", 0.8333, 0.0, 0.2526], ["H", 0.6667, 0.1667, 0.2526], ["H", 0.8333, 0.5, 0.2526], ["H", 0.0, 0.8333, 0.2526], ["H", 0.0, 0.3333, 0.2526], ["N", 0.0169, 0.8929, 0.6711], ["O", 0.9605, 0.4784, 0.6233], ["O", 0.9293, 0.8212, 0.9101], ["O", 0.7697, 0.6538, 0.7699], ["O", 0.7572, 0.2434, 0.668], ["O", 0.3283, 0.9188, 0.7581], ["O", 0.8897, 0.781, 0.825], ["O", 0.8336, 0.1896, 0.9642], ["O", 0.509, 0.8026, 0.9208], ["Ge", 0.1592, 0.4393, 0.8395], ["Ge", 0.7217, 0.4816, 0.944], ["O", 0.0231, 0.0358, 0.6215], ["Hf", 0.4535, 0.6814, 0.8813], ["O", 0.6071, 0.4683, 0.9143], ["N", 0.6964, 0.7189, 0.6715], ["Ge", 0.7076, 0.4217, 0.889], ["O", 0.359, 0.1831, 0.9662], ["Ge", 0.5423, 0.9801, 0.9295], ["Ge", 0.2699, 0.5255, 0.6524], ["O", 0.5119, 0.9987, 0.9658], ["N", 0.3699, 0.0649, 0.6676], ["O", 0.347, 0.7816, 0.6964], ["Ge", 0.4031, 0.6667, 0.713], ["Ge", 0.4828, 0.2334, 0.6514], ["Ge", 0.0949, 0.288, 0.7818], ["O", 0.5528, 0.76, 0.7346], ["N", 0.6449, 0.3303, 0.6262], ["N", 0.0545, 0.9195, 0.7682], ["O", 0.0005, 0.3821, 0.7788], ["Ge", 0.207, 0.0404, 0.6838], ["O", 0.5923, 0.0037, 0.7945], ["Ge", 0.6468, 0.4575, 0.7535], ["N", 0.9897, 0.2927, 0.8483], ["O", 0.5571, 0.273, 0.763], ["Ge", 0.7162, 0.471, 0.8349], ["O", 0.258, 0.4191, 0.8025], ["O", 0.1836, 0.3428, 0.9634], ["N", 0.8851, 0.5669, 0.6719], ["Ge", 0.7181, 0.7678, 0.7441], ["N", 0.5362, 0.4419, 0.8231], ["O", 0.0203, 0.3336, 0.9167], ["N", 0.184, 0.3649, 0.6263], ["Ge", 0.8132, 0.4062, 0.6486], ["O", 0.5495, 0.382, 0.6758], ["O", 0.1795, 0.6834, 0.9062], ["Ge", 0.4621, 0.5229, 0.7995], ["N", 0.4899, 0.4926, 0.9629], ["O", 0.7072, 0.0991, 0.9135], ["N", 0.2375, 0.1636, 0.9189], ["Ge", 0.8507, 0.8928, 0.6834], ["O", 0.3358, 0.663, 0.6253], ["Ge", 0.843, 0.262, 0.9293], ["O", 0.1722, 0.1883, 0.6748], ["O", 0.3297, 0.6607, 0.9657], ["Ge", 0.0358, 0.0334, 0.7408], ["O", 0.7997, 0.4458, 0.737], ["Ge", 0.9363, 0.7695, 0.7902], ["Hf", 0.472, 0.0818, 0.7814], ["Ge", 0.9778, 0.739, 0.6486], ["O", 0.2898, 0.2338, 0.8584], ["N", 0.3944, 0.0012, 0.9153], ["O", 0.0883, 0.2168, 0.7479], ["O", 0.1773, 0.9279, 0.8751], ["Ge", 0.1651, 0.6398, 0.7035], ["O", 0.5196, 0.7059, 0.8088], ["Ge", 0.1585, 0.1943, 0.6384], ["O", 0.134, 0.8029, 0.6258], ["O", 0.0203, 0.5083, 0.9649], ["N", 0.3973, 0.5451, 0.6833], ["N", 0.8322, 0.6535, 0.963], ["Ge", 0.9492, 0.1187, 0.8377], ["O", 0.6406, 0.8034, 0.9653], ["Ge", 0.9653, 0.8243, 0.9463], ["O", 0.6764, 0.8446, 0.6198], ["Hf", 0.8545, 0.788, 0.8685], ["O", 0.4003, 0.8283, 0.8684], ["O", 0.3906, 0.1179, 0.8158], ["O", 0.0376, 0.6803, 0.7838], ["O", 0.5565, 0.0162, 0.6264], ["O", 0.4947, 0.4919, 0.764], ["Ge", 0.282, 0.8556, 0.8897], ["O", 0.7648, 0.8885, 0.7747], ["Ge", 0.1799, 0.0953, 0.8819], ["O", 0.2313, 0.5651, 0.7303], ["Ge", 0.863, 0.5838, 0.7112], ["N", 0.3537, 0.5254, 0.9189], ["O", 0.3214, 0.52, 0.857], ["Ge", 0.2846, 0.042, 0.9401], ["N", 0.819, 0.5779, 0.8656], ["Ge", 0.6784, 0.6939, 0.6342], ["O", 0.1246, 0.575, 0.8269], ["O", 0.6528, 0.7356, 0.8731], ["Ge", 0.4833, 0.6566, 0.9478], ["Ge", 0.9936, 0.5154, 0.7998], ["O", 0.1293, 0.5304, 0.6719], ["O", 0.0024, 0.0298, 0.8659], ["Ge", 0.4449, 0.2599, 0.8402], ["Ge", 0.6587, 0.8895, 0.8032], ["O", 0.7944, 0.0134, 0.6706], ["O", 0.8547, 0.1739, 0.6206], ["N", 0.0582, 0.7113, 0.719], ["N", 0.8337, 0.6856, 0.6219], ["N", 0.6804, 0.5877, 0.7206], ["Hf", 0.1524, 0.5271, 0.9324], ["N", 0.6147, 0.2997, 0.8584], ["O", 0.8064, 0.446, 0.8059], ["N", 0.812, 0.4113, 0.9193], ["O", 0.9669, 0.9746, 0.9639], ["N", 0.1902, 0.0359, 0.7221], ["Ge", 0.3266, 0.3557, 0.9385], ["Ge", 0.7231, 0.0888, 0.6473], ["O", 0.7708, 0.9685, 0.8339], ["O", 0.6569, 0.3336, 0.9675], ["O", 0.519, 0.5351, 0.6223], ["O", 0.3305, 0.209, 0.6229], ["Ge", 0.1627, 0.8757, 0.743], ["Ge", 0.5678, 0.5449, 0.6874], ["N", 0.1532, 0.8714, 0.9594], ["O", 0.0291, 0.1325, 0.8033], ["N", 0.8634, 0.9113, 0.7221]]}, "structure_after_r2scan": {"lattice_angstrom": [[9.228, 5.328, 0.0], [-9.228, 5.328, 0.0], [0.0, 0.0, 46.605]], "sites_fractional": [["Si", 0.9918, 0.4954, 0.5885], ["Si", 0.162, 0.8278, 0.5909], ["Si", 0.0041, 0.0062, 0.5867], ["Si", 0.1721, 0.3453, 0.5885], ["Si", 0.3341, 0.6666, 0.59], ["Si", 0.334, 0.1724, 0.5876], ["Si", 0.5032, 0.5053, 0.587], ["Si", 0.6695, 0.8378, 0.5851], ["Si", 0.5142, 0.0038, 0.5915], ["Si", 0.6624, 0.3325, 0.5888], ["Si", 0.8375, 0.6709, 0.5857], ["Si", 0.8387, 0.1694, 0.5862], ["C", 0.1652, 0.6644, 0.5764], ["C", 0.337, 0.0006, 0.5793], ["C", 0.1697, 0.1742, 0.5742], ["C", 0.3371, 0.5053, 0.5744], ["C", 0.499, 0.8346, 0.5753], ["C", 0.4999, 0.3356, 0.5744], ["C", 0.6691, 0.6695, 0.573], ["C", 0.8366, 0.0026, 0.5731], ["C", 0.6697, 0.1695, 0.5747], ["C", 0.8302, 0.4993, 0.5742], ["C", 0.0055, 0.8387, 0.5741], ["C", 0.0036, 0.337, 0.5742], ["Si", 0.1663, 0.666, 0.535], ["Si", 0.3342, 0.9994, 0.5355], ["Si", 0.1673, 0.1686, 0.5338], ["Si", 0.3336, 0.5009, 0.534], ["Si", 0.4989, 0.8335, 0.5344], ["Si", 0.5001, 0.3338, 0.5339], ["Si", 0.6668, 0.6668, 0.5332], ["Si", 0.834, 0.0003, 0.5332], ["Si", 0.6667, 0.1669, 0.5343], ["Si", 0.8324, 0.499, 0.5339], ["Si", 0.0015, 0.8344, 0.5339], ["Si", 0.001, 0.3343, 0.5339], ["C", 0.1667, 0.5, 0.5206], ["C", 0.3333, 0.8333, 0.5206], ["C", 0.1667, 1.0, 0.5206], ["C", 0.3333, 0.3333, 0.5206], ["C", 0.5, 0.6667, 0.5206], ["C", 0.5, 0.1667, 0.5206], ["C", 0.6667, 0.5, 0.5206], ["C", 0.8333, 0.8333, 0.5206], ["C", 0.6667, 1.0, 0.5206], ["C", 0.8333, 0.3333, 0.5206], ["C", 0.0, 0.6667, 0.5206], ["C", 0.0, 0.1667, 0.5206], ["Si", 0.1667, 0.5, 0.48], ["Si", 0.3333, 0.8333, 0.48], ["Si", 0.1667, 1.0, 0.48], ["Si", 0.3333, 0.3333, 0.48], ["Si", 0.5, 0.6667, 0.48], ["Si", 0.5, 0.1667, 0.48], ["Si", 0.6667, 0.5, 0.48], ["Si", 0.8333, 0.8333, 0.48], ["Si", 0.6667, 1.0, 0.48], ["Si", 0.8333, 0.3333, 0.48], ["Si", 0.0, 0.6667, 0.48], ["Si", 0.0, 0.1667, 0.48], ["C", 0.1667, 0.6667, 0.4664], ["C", 0.3333, 0.0, 0.4664], ["C", 0.1667, 0.1667, 0.4664], ["C", 0.3333, 0.5, 0.4664], ["C", 0.5, 0.8333, 0.4664], ["C", 0.5, 0.3333, 0.4664], ["C", 0.6667, 0.6667, 0.4664], ["C", 0.8333, 0.0, 0.4664], ["C", 0.6667, 0.1667, 0.4664], ["C", 0.8333, 0.5, 0.4664], ["C", 0.0, 0.8333, 0.4664], ["C", 0.0, 0.3333, 0.4664], ["Si", 0.1667, 0.6667, 0.4259], ["Si", 0.3333, 0.0, 0.4259], ["Si", 0.1667, 0.1667, 0.4259], ["Si", 0.3333, 0.5, 0.4259], ["Si", 0.5, 0.8333, 0.4259], ["Si", 0.5, 0.3333, 0.4259], ["Si", 0.6667, 0.6667, 0.4259], ["Si", 0.8333, 0.0, 0.4259], ["Si", 0.6667, 0.1667, 0.4259], ["Si", 0.8333, 0.5, 0.4259], ["Si", 0.0, 0.8333, 0.4259], ["Si", 0.0, 0.3333, 0.4259], ["C", 1.0, 0.5, 0.4125], ["C", 0.1667, 0.8333, 0.4125], ["C", 0.0, 0.0, 0.4125], ["C", 0.1667, 0.3333, 0.4125], ["C", 0.3333, 0.6667, 0.4125], ["C", 0.3333, 0.1667, 0.4125], ["C", 0.5, 0.5, 0.4125], ["C", 0.6667, 0.8333, 0.4125], ["C", 0.5, 1.0, 0.4125], ["C", 0.6667, 0.3333, 0.4125], ["C", 0.8333, 0.6667, 0.4125], ["C", 0.8333, 0.1667, 0.4125], ["Si", 1.0, 0.5, 0.3719], ["Si", 0.1667, 0.8333, 0.3719], ["Si", 0.0, 0.0, 0.3719], ["Si", 0.1667, 0.3333, 0.3719], ["Si", 0.3333, 0.6667, 0.3719], ["Si", 0.3333, 0.1667, 0.3719], ["Si", 0.5, 0.5, 0.3719], ["Si", 0.6667, 0.8333, 0.3719], ["Si", 0.5, 1.0, 0.3719], ["Si", 0.6667, 0.3333, 0.3719], ["Si", 0.8333, 0.6667, 0.3719], ["Si", 0.8333, 0.1667, 0.3719], ["C", 0.1667, 0.6667, 0.3584], ["C", 0.3333, 0.0, 0.3584], ["C", 0.1667, 0.1667, 0.3584], ["C", 0.3333, 0.5, 0.3584], ["C", 0.5, 0.8333, 0.3584], ["C", 0.5, 0.3333, 0.3584], ["C", 0.6667, 0.6667, 0.3584], ["C", 0.8333, 0.0, 0.3584], ["C", 0.6667, 0.1667, 0.3584], ["C", 0.8333, 0.5, 0.3584], ["C", 0.0, 0.8333, 0.3584], ["C", 0.0, 0.3333, 0.3584], ["H", 0.1667, 0.6667, 0.3354], ["H", 0.3333, 0.0, 0.3354], ["H", 0.1667, 0.1667, 0.3354], ["H", 0.3333, 0.5, 0.3354], ["H", 0.5, 0.8333, 0.3354], ["H", 0.5, 0.3333, 0.3354], ["H", 0.6667, 0.6667, 0.3354], ["H", 0.8333, 0.0, 0.3354], ["H", 0.6667, 0.1667, 0.3354], ["H", 0.8333, 0.5, 0.3354], ["H", 0.0, 0.8333, 0.3354], ["H", 0.0, 0.3333, 0.3354], ["Si", 0.0016, 0.4984, 0.9997], ["Si", 0.1631, 0.8381, 0.9974], ["Si", 0.9901, 0.9925, 0.9987], ["Si", 0.168, 0.3311, 0.9992], ["Si", 0.3293, 0.6638, 0.0013], ["Si", 0.3358, 0.1661, 0.0011], ["Si", 0.4958, 0.4937, 0.0007], ["Si", 0.6609, 0.825, 0.0001], ["Si", 0.5028, 0.9968, 0.0006], ["Si", 0.6632, 0.3296, 0.0024], ["Si", 0.8291, 0.6583, 0.0003], ["Si", 0.8322, 0.1689, 0.9992], ["C", 0.1649, 0.6701, 0.0123], ["C", 0.3335, 0.9977, 0.0124], ["C", 0.1633, 0.1612, 0.0119], ["C", 0.3306, 0.4973, 0.0141], ["C", 0.4974, 0.8293, 0.014], ["C", 0.4972, 0.3308, 0.015], ["C", 0.6644, 0.6612, 0.0138], ["C", 0.8279, 0.998, 0.0123], ["C", 0.6656, 0.1643, 0.0141], ["C", 0.8334, 0.4957, 0.0139], ["C", 0.9955, 0.8295, 0.0129], ["C", 0.0017, 0.3318, 0.013], ["Si", 0.1662, 0.668, 0.0535], ["Si", 0.3329, 0.9989, 0.0536], ["Si", 0.1655, 0.1656, 0.0534], ["Si", 0.3327, 0.4994, 0.0542], ["Si", 0.4996, 0.8326, 0.0542], ["Si", 0.4993, 0.3332, 0.0547], ["Si", 0.6662, 0.6655, 0.054], ["Si", 0.8322, 0.9997, 0.0534], ["Si", 0.6667, 0.166, 0.0543], ["Si", 0.8338, 0.4995, 0.0542], ["Si", 0.9992, 0.8324, 0.0536], ["Si", 0.0006, 0.3331, 0.0536], ["C", 0.1667, 0.5, 0.0674], ["C", 0.3333, 0.8333, 0.0674], ["C", 0.1667, 1.0, 0.0674], ["C", 0.3333, 0.3333, 0.0674], ["C", 0.5, 0.6667, 0.0674], ["C", 0.5, 0.1667, 0.0674], ["C", 0.6667, 0.5, 0.0674], ["C", 0.8333, 0.8333, 0.0674], ["C", 0.6667, 1.0, 0.0674], ["C", 0.8333, 0.3333, 0.0674], ["C", 0.0, 0.6667, 0.0674], ["C", 0.0, 0.1667, 0.0674], ["Si", 0.1667, 0.5, 0.1081], ["Si", 0.3333, 0.8333, 0.1081], ["Si", 0.1667, 1.0, 0.1081], ["Si", 0.3333, 0.3333, 0.1081], ["Si", 0.5, 0.6667, 0.1081], ["Si", 0.5, 0.1667, 0.1081], ["Si", 0.6667, 0.5, 0.1081], ["Si", 0.8333, 0.8333, 0.1081], ["Si", 0.6667, 1.0, 0.1081], ["Si", 0.8333, 0.3333, 0.1081], ["Si", 0.0, 0.6667, 0.1081], ["Si", 0.0, 0.1667, 0.1081], ["C", 0.1667, 0.6667, 0.1216], ["C", 0.3333, 0.0, 0.1216], ["C", 0.1667, 0.1667, 0.1216], ["C", 0.3333, 0.5, 0.1216], ["C", 0.5, 0.8333, 0.1216], ["C", 0.5, 0.3333, 0.1216], ["C", 0.6667, 0.6667, 0.1216], ["C", 0.8333, 0.0, 0.1216], ["C", 0.6667, 0.1667, 0.1216], ["C", 0.8333, 0.5, 0.1216], ["C", 0.0, 0.8333, 0.1216], ["C", 0.0, 0.3333, 0.1216], ["Si", 0.1667, 0.6667, 0.1621], ["Si", 0.3333, 0.0, 0.1621], ["Si", 0.1667, 0.1667, 0.1621], ["Si", 0.3333, 0.5, 0.1621], ["Si", 0.5, 0.8333, 0.1621], ["Si", 0.5, 0.3333, 0.1621], ["Si", 0.6667, 0.6667, 0.1621], ["Si", 0.8333, 0.0, 0.1621], ["Si", 0.6667, 0.1667, 0.1621], ["Si", 0.8333, 0.5, 0.1621], ["Si", 0.0, 0.8333, 0.1621], ["Si", 0.0, 0.3333, 0.1621], ["C", 1.0, 0.5, 0.1755], ["C", 0.1667, 0.8333, 0.1755], ["C", 0.0, 0.0, 0.1755], ["C", 0.1667, 0.3333, 0.1755], ["C", 0.3333, 0.6667, 0.1755], ["C", 0.3333, 0.1667, 0.1755], ["C", 0.5, 0.5, 0.1755], ["C", 0.6667, 0.8333, 0.1755], ["C", 0.5, 1.0, 0.1755], ["C", 0.6667, 0.3333, 0.1755], ["C", 0.8333, 0.6667, 0.1755], ["C", 0.8333, 0.1667, 0.1755], ["Si", 1.0, 0.5, 0.2161], ["Si", 0.1667, 0.8333, 0.2161], ["Si", 0.0, 0.0, 0.2161], ["Si", 0.1667, 0.3333, 0.2161], ["Si", 0.3333, 0.6667, 0.2161], ["Si", 0.3333, 0.1667, 0.2161], ["Si", 0.5, 0.5, 0.2161], ["Si", 0.6667, 0.8333, 0.2161], ["Si", 0.5, 1.0, 0.2161], ["Si", 0.6667, 0.3333, 0.2161], ["Si", 0.8333, 0.6667, 0.2161], ["Si", 0.8333, 0.1667, 0.2161], ["C", 0.1667, 0.6667, 0.2296], ["C", 0.3333, 0.0, 0.2296], ["C", 0.1667, 0.1667, 0.2296], ["C", 0.3333, 0.5, 0.2296], ["C", 0.5, 0.8333, 0.2296], ["C", 0.5, 0.3333, 0.2296], ["C", 0.6667, 0.6667, 0.2296], ["C", 0.8333, 0.0, 0.2296], ["C", 0.6667, 0.1667, 0.2296], ["C", 0.8333, 0.5, 0.2296], ["C", 0.0, 0.8333, 0.2296], ["C", 0.0, 0.3333, 0.2296], ["H", 0.1667, 0.6667, 0.2526], ["H", 0.3333, 0.0, 0.2526], ["H", 0.1667, 0.1667, 0.2526], ["H", 0.3333, 0.5, 0.2526], ["H", 0.5, 0.8333, 0.2526], ["H", 0.5, 0.3333, 0.2526], ["H", 0.6667, 0.6667, 0.2526], ["H", 0.8333, 0.0, 0.2526], ["H", 0.6667, 0.1667, 0.2526], ["H", 0.8333, 0.5, 0.2526], ["H", 0.0, 0.8333, 0.2526], ["H", 0.0, 0.3333, 0.2526], ["N", 0.0158, 0.8836, 0.6711], ["O", 0.9599, 0.4734, 0.623], ["O", 0.9282, 0.8107, 0.9099], ["O", 0.7661, 0.6286, 0.77], ["O", 0.7565, 0.2355, 0.6677], ["O", 0.3262, 0.8985, 0.7583], ["O", 0.8844, 0.7562, 0.8248], ["O", 0.8328, 0.1819, 0.9647], ["O", 0.5074, 0.7915, 0.9206], ["Ge", 0.1614, 0.418, 0.8393], ["Ge", 0.7239, 0.4752, 0.9441], ["O", 0.0225, 0.0294, 0.6217], ["Hf", 0.4497, 0.663, 0.8815], ["O", 0.6046, 0.4547, 0.9149], ["N", 0.696, 0.709, 0.6716], ["Ge", 0.7025, 0.4034, 0.8896], ["O", 0.3565, 0.1805, 0.9655], ["Ge", 0.5404, 0.9684, 0.9298], ["Ge", 0.2709, 0.517, 0.652], ["O", 0.5111, 0.9963, 0.9657], ["N", 0.3736, 0.0576, 0.6686], ["O", 0.3453, 0.7689, 0.6981], ["Ge", 0.4006, 0.6509, 0.7136], ["Ge", 0.4824, 0.2234, 0.6511], ["Ge", 0.0936, 0.2672, 0.782], ["O", 0.5486, 0.7372, 0.7359], ["N", 0.6439, 0.3238, 0.6261], ["N", 0.0505, 0.8958, 0.7677], ["O", 0.9996, 0.3614, 0.7792], ["Ge", 0.2078, 0.0296, 0.6838], ["O", 0.592, 0.9782, 0.7941], ["Ge", 0.6459, 0.4369, 0.753], ["N", 0.9906, 0.2727, 0.8478], ["O", 0.5616, 0.2544, 0.764], ["Ge", 0.7155, 0.4512, 0.8354], ["O", 0.2585, 0.397, 0.8023], ["O", 0.1834, 0.3384, 0.9634], ["N", 0.8852, 0.5579, 0.6712], ["Ge", 0.717, 0.7471, 0.7438], ["N", 0.5351, 0.417, 0.8227], ["O", 0.0169, 0.3198, 0.9169], ["N", 0.1846, 0.3566, 0.6267], ["Ge", 0.8122, 0.3979, 0.648], ["O", 0.5499, 0.372, 0.6757], ["O", 0.1776, 0.6685, 0.9068], ["Ge", 0.4623, 0.4985, 0.7991], ["N", 0.4891, 0.4875, 0.9633], ["O", 0.7064, 0.0861, 0.914], ["N", 0.2359, 0.1517, 0.9184], ["Ge", 0.8494, 0.8827, 0.6835], ["O", 0.3342, 0.6565, 0.6253], ["Ge", 0.8407, 0.2496, 0.9297], ["O", 0.1726, 0.1781, 0.6752], ["O", 0.3286, 0.6549, 0.9655], ["Ge", 0.0335, 0.013, 0.741], ["O", 0.7951, 0.4246, 0.7351], ["Ge", 0.9328, 0.7466, 0.7901], ["Hf", 0.4744, 0.06, 0.781], ["Ge", 0.9769, 0.731, 0.6484], ["O", 0.2857, 0.2095, 0.8568], ["N", 0.3917, 0.9867, 0.9154], ["O", 0.0883, 0.1965, 0.7482], ["O", 0.1742, 0.9098, 0.8754], ["Ge", 0.1629, 0.623, 0.7037], ["O", 0.5195, 0.6809, 0.8089], ["Ge", 0.158, 0.186, 0.6388], ["O", 0.1327, 0.7973, 0.6255], ["O", 0.0185, 0.5015, 0.965], ["N", 0.3983, 0.5371, 0.6828], ["N", 0.8319, 0.6483, 0.9629], ["Ge", 0.9475, 0.0978, 0.8374], ["O", 0.6367, 0.7985, 0.9655], ["Ge", 0.9643, 0.819, 0.9462], ["O", 0.6762, 0.8393, 0.6202], ["Hf", 0.8504, 0.7691, 0.8684], ["O", 0.3958, 0.8093, 0.8684], ["O", 0.3945, 0.0936, 0.8158], ["O", 0.0349, 0.6579, 0.7843], ["O", 0.5572, 0.0115, 0.6263], ["O", 0.4913, 0.4662, 0.7635], ["Ge", 0.2805, 0.8395, 0.89], ["O", 0.7656, 0.8629, 0.7752], ["Ge", 0.1773, 0.0778, 0.8817], ["O", 0.2275, 0.5452, 0.7302], ["Ge", 0.8604, 0.5675, 0.7104], ["N", 0.3512, 0.5134, 0.9191], ["O", 0.3228, 0.4995, 0.8571], ["Ge", 0.2851, 0.0343, 0.9399], ["N", 0.8144, 0.5593, 0.8663], ["Ge", 0.6772, 0.6875, 0.6343], ["O", 0.1279, 0.5551, 0.827], ["O", 0.6492, 0.7154, 0.8739], ["Ge", 0.482, 0.6487, 0.9478], ["Ge", 0.994, 0.4948, 0.8005], ["O", 0.1289, 0.5196, 0.6716], ["O", 0.0002, 0.01, 0.8655], ["Ge", 0.4442, 0.2357, 0.8401], ["Ge", 0.6578, 0.8643, 0.8031], ["O", 0.7919, 0.0041, 0.671], ["O", 0.8549, 0.169, 0.6208], ["N", 0.0552, 0.6932, 0.7189], ["N", 0.8322, 0.6797, 0.622], ["N", 0.6797, 0.5729, 0.7204], ["Hf", 0.1493, 0.5123, 0.9332], ["N", 0.6121, 0.2806, 0.8593], ["O", 0.8076, 0.4224, 0.8074], ["N", 0.8092, 0.3982, 0.92], ["O", 0.962, 0.9672, 0.9639], ["N", 0.1888, 0.0176, 0.7222], ["Ge", 0.3284, 0.3455, 0.9392], ["Ge", 0.7233, 0.0805, 0.6472], ["O", 0.7699, 0.9447, 0.8338], ["O", 0.6545, 0.3289, 0.9678], ["O", 0.5179, 0.5294, 0.6224], ["O", 0.33, 0.2013, 0.6232], ["Ge", 0.1618, 0.8566, 0.7428], ["Ge", 0.5671, 0.5342, 0.6872], ["N", 0.1517, 0.8683, 0.9596], ["O", 0.0273, 0.1104, 0.8032], ["N", 0.8597, 0.8966, 0.7223]]}, "definitions": "The barrier for holes is the channel's valence edge less the insulator's, and that for electrons is the insulator's conduction edge less the channel's. By our own rule, the glass's valence edge passes over one filled level for every 20 anions, which in oxides usually puts it 0.2 to 0.7 eV under the highest, and with nitrogen can put it further. Its conduction edge passes over up to as many empty levels that are spread over fewer than ten atoms.", "notes_on_the_results": {"known_limit": "Against 12 measured cases on GaN and SiC, ten of this method's conduction edges were within about 0.8 eV, as often high as low. MgO's was about 3 eV too low, and that of an oxide of Al and Ti 1.5 eV too high. So a change in the barrier for electrons between insulators was no better than predicting none. "}, "run_times": ["r²SCAN and HSE06 on the channel's crystal (8 atoms): 8 s on 16 vCPUs (Intel Xeon).", "melt, quench and vibrations of the glass with PET-MAD, 6 runs (115 atoms): 2,182 to 2,386 s each on 4 vCPUs (AMD EPYC).", "r²SCAN relaxation of the glass in the DFT code, 6 runs (115 atoms): 84 to 651 s each on 16 vCPUs (AMD EPYC, Intel Xeon).", "levels of the glass in the DFT code, once with HSE06 and twice with dielectric-dependent PBE0, 6 runs (115 atoms): 529 to 920 s each on 16 vCPUs (AMD EPYC, Intel Xeon).", "melt and quench of the insulator on the channel with PET-MAD, 10 runs (288 atoms): 850 to 1,805 s each on 16 vCPUs (AMD EPYC, Intel Xeon).", "r²SCAN relaxation of the stack in the DFT code, 10 runs (384 atoms): 177 to 505 s each on 16 vCPUs (AMD EPYC)."]}